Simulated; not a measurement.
{"formula": "Cs2Sc2TiSe6", "space_group": "C2/m", "property": "Bader charges", "method": {"name": "r²SCAN+rVV10, with Bader's analysis of the density", "program": "our DFT code", "known_error": "In our tests on over 100 crystals, our DFT code's and VASP's mean charges of an element differed by 0.01 e in the median, and by about 0.3 e at most, in perchlorates, where our DFT code's match a calculation with all the electrons."}, "notes": ["A Bader charge is not an oxidation state: in a salt it's usually smaller, and in an alloy it also counts how the atoms share the space.", "Our own script averages the atoms' charges, and gives any maximum of the density on a bond between two like atoms of a non-metal or metalloid to those atoms."], "caution": "The crystal's structure or ground state is in some doubt; see the notes after the results.", "values": {"mean_charges_e": {"Cs": 0.8, "Sc": 1.8, "Ti": 1.79, "Se": -1.16}, "mean_basin_volumes_Å3": {"Cs": 36.4, "Sc": 10.7, "Ti": 9.9, "Se": 34.6}}, "structure": {"cell": {"a": 6.664, "b": 11.524, "c": 8.741, "beta": 105.43}, "sites": [["Cs", "4g", 0, 0.1691, 0], ["Sc", "4h", 0, 0.3324, 0.5], ["Ti", "2c", 0, 0, 0.5], ["Se", "4i", 0.2613, 0, 0.3255], ["Se", "8j", 0.2228, 0.1585, 0.676]], "relaxed_in": "r²SCAN+rVV10", "starting_structure": "a calculated one from the Alexandria database"}, "ground_state": {"method": "r²SCAN+rVV10", "program": "our DFT code", "energy_above_hull_meV_per_atom": 24, "magnetic_order": "none"}, "notes_on_the_results": {"notes": ["The basins leave out 4% of the cell, where the density is under 0.001 electrons per bohr³.", "The remaining notes are on the crystal's structure and ground state.", "At its size, the gap in r²SCAN+rVV10 is typically 20 to 40% too narrow, by our tests, and can be under half the real one."]}, "run_times": {"this_property": ["Our DFT code, r²SCAN+rVV10 single point with Bader charges (11 atoms, 135 k-points): 21 s on 16 vCPUs (Intel Xeon)."]}}